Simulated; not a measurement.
{"series": "Cu(111) | 3 atomic planes of Ta-terminated rock-salt TaN(111) | another conductor", "what_changes": "that conductor, and with it the match of the lattices", "about": "These values are gathered from the members' own records, and the series may have further members that aren't given here. A pair of members is compared in the methods that have both. The methods disagree on it if two put it in opposite orders, each by more than any stated margin, and it's otherwise too close to tell if one is within that margin. Signs are counted likewise. A percentage is null where the mean size is within the margin. Agreement between methods doesn't show that they're right.", "quantities": [{"quantity": "the specific resistance at 300 K, in fΩ m²", "methods_and_checks": ["Landauer transmission at zero bias between perfect leads, by plane-wave DFT, with every method on one structure. The value is 1/G − (1/G₁ + 1/G₂)/2, where G₁ and G₂ are the ballistic conductances of the two leads alone. This method missed its lab check. On sharp joins of 27 pairs of elemental metals, the main method differed from the resistances measured in cold, mostly sputtered multilayers by a factor of 1.8 on average, with 16 too high, and several off by over threefold. A magnet counted by a quarter of the sum of its two spins' resistances. Without the 4 pairs that mix most in those samples the mean factor was 1.6. Where two pairs' measurements differ by over 75%, it ordered them rightly 83% of the time. Through a layer of h-BN it was many orders of magnitude under the one measurement, whose transferred sheet may not have been in clean contact. We found no usable measurement for a conducting liner, a residue or a compound's join."], "members": [{"member": "Cu(111)", "note": "13:9:13 cells of Cu:TaN:Cu, with their closest rows of metal atoms 14° apart and strains of up to 1.5%. Other forms, in r²SCAN: 1.05 (0.02 J/m² higher). These values are for the TaN's ideal Ta face. The lowest form that we found with N moved out from beneath such a face (1 N at the lower face, where each plane has 9 sites) is 0.08 J/m² higher in r²SCAN (2% of that interface's work).", "r²SCAN": 0.995, "PBEsol": 1.0, "LAK": 0.983}, {"member": "Mo(110)", "note": "10:9:12 cells of Mo:TaN:Cu, with their closest rows of metal atoms 0° and 29° apart and strains of up to 3.8%. Other forms, in r²SCAN: 2.13 (0.02 J/m² higher). These values are for the TaN's ideal Ta face. The lowest form that we found with N moved out from beneath such a face (1 N at the lower face, where each plane has 9 sites) is 0.02 J/m² lower in r²SCAN (0.3% of that interface's work). Its resistance in fΩ m² is 1.82 in r²SCAN, 1.75 in PBEsol and 1.87 in LAK.", "r²SCAN": 2.17, "PBEsol": 2.03, "LAK": 2.26}, {"member": "Ru(0001)", "note": "13:9:12 cells of Cu:TaN:Ru, with their closest rows of metal atoms 14° and 30° apart and strains of up to 1.4%. Other forms, in r²SCAN: 1.21 (0.01 J/m² higher). These values are for the TaN's ideal Ta face. The lowest form that we found with N moved out from beneath such a face (1 N at the lower face, where each plane has 9 sites) is 0.02 J/m² higher in r²SCAN (0.5% of that interface's work).", "r²SCAN": 1.21, "PBEsol": 1.22, "LAK": 1.21}, {"member": "W(110)", "note": "10:9:12 cells of W:TaN:Cu, with their closest rows of metal atoms 0° and 29° apart and strains of up to 4.1%. Other forms, in r²SCAN: 2.78 (0.02 J/m² higher). These values are for the TaN's ideal Ta face. The lowest form that we found with N moved out from beneath such a face (1 N at the lower face, where each plane has 9 sites) is 0.09 J/m² higher in r²SCAN (1.3% of that interface's work).", "r²SCAN": 2.8, "PBEsol": 2.57, "LAK": 3.04, "PBEsol+SOC": 2.78}], "agreement": {"margin": 0.02, "all methods": {"on_each_member's_sign": {"agree": 4, "disagree": 0}, "on_each_pair's_order": {"agree": 6, "disagree": 0}}, "PBEsol against r²SCAN": {"on_each_member's_sign": {"agree": 4, "disagree": 0}, "on_each_pair's_order": {"agree": 6, "disagree": 0}, "mean_difference": -0.0888, "mean_absolute_difference_as_percent_of_the_mean_size": 5.4, "mean_absolute_difference_in_changes_between_members_as_percent_of_their_mean_size": 13.6}, "LAK against r²SCAN": {"on_each_member's_sign": {"agree": 4, "disagree": 0}, "on_each_pair's_order": {"agree": 6, "disagree": 0}, "mean_difference": 0.0795, "mean_absolute_difference_as_percent_of_the_mean_size": 4.8, "mean_absolute_difference_in_changes_between_members_as_percent_of_their_mean_size": 13.3}}}, {"quantity": "the work of adhesion (the least, where several interfaces were parted), in J/m²", "methods_and_checks": ["Plane-wave DFT, at 0 K, with the other methods as single points. Works of adhesion missed our lab check, on 12 similar pairs, nearly all with Cu. Clean cells at 0 K differed from the measurements, most of which were made hot, by 99% of their size on average (10 too high)."], "members": [{"member": "Cu(111)", "note": "13:9:13 cells of Cu:TaN:Cu, with their closest rows of metal atoms 14° apart and strains of up to 1.5%. These values are for the TaN's ideal Ta face. The lowest form that we found with N moved out from beneath such a face (1 N at the lower face, where each plane has 9 sites) is 0.08 J/m² higher in r²SCAN (2% of that interface's work).", "r²SCAN": 4.01, "PBEsol": 4.2, "RPBE": 3.21}, {"member": "Mo(110)", "note": "10:9:12 cells of Mo:TaN:Cu, with their closest rows of metal atoms 0° and 29° apart and strains of up to 3.8%. These values are for the TaN's ideal Ta face. The lowest form that we found with N moved out from beneath such a face (1 N at the lower face, where each plane has 9 sites) is 0.02 J/m² lower in r²SCAN (0.3% of that interface's work). Parting that form where it has such N takes 5.59 J/m² in r²SCAN, counted to bare TaN that keeps the moved N, and not to the ideal bare face, which mostly lies higher.", "r²SCAN": 3.96, "PBEsol": 4.16, "RPBE": 3.2}, {"member": "Ru(0001)", "note": "13:9:12 cells of Cu:TaN:Ru, with their closest rows of metal atoms 14° and 30° apart and strains of up to 1.4%. These values are for the TaN's ideal Ta face. The lowest form that we found with N moved out from beneath such a face (1 N at the lower face, where each plane has 9 sites) is 0.02 J/m² higher in r²SCAN (0.5% of that interface's work).", "r²SCAN": 4.04, "PBEsol": 4.25, "RPBE": 3.29}, {"member": "W(110)", "note": "10:9:12 cells of W:TaN:Cu, with their closest rows of metal atoms 0° and 29° apart and strains of up to 4.1%. These values are for the TaN's ideal Ta face. The lowest form that we found with N moved out from beneath such a face (1 N at the lower face, where each plane has 9 sites) is 0.09 J/m² higher in r²SCAN (1.3% of that interface's work).", "r²SCAN": 3.96, "PBEsol": 4.15, "RPBE": 3.19}], "agreement": {"margin": 0.05, "all methods": {"on_each_member's_sign": {"agree": 4, "disagree": 0}, "on_each_pair's_order": {"agree": 2, "disagree": 0, "too_close_to_tell": 4}}, "PBEsol against r²SCAN": {"on_each_member's_sign": {"agree": 4, "disagree": 0}, "on_each_pair's_order": {"agree": 2, "disagree": 0, "too_close_to_tell": 4}, "mean_difference": 0.198, "mean_absolute_difference_as_percent_of_the_mean_size": 4.9, "mean_absolute_difference_in_changes_between_members_as_percent_of_their_mean_size": null}, "RPBE against r²SCAN": {"on_each_member's_sign": {"agree": 4, "disagree": 0}, "on_each_pair's_order": {"agree": 2, "disagree": 0, "too_close_to_tell": 4}, "mean_difference": -0.77, "mean_absolute_difference_as_percent_of_the_mean_size": 19.3, "mean_absolute_difference_in_changes_between_members_as_percent_of_their_mean_size": null}}}]}